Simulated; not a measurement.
{"formula": "TlNpSnSe3", "space_group": "P2_1/m", "property": "Mössbauer parameters", "of": {"nucleus": "119Sn"}, "method": {"name": "r²SCAN+rVV10", "program": "dft", "known_error": "In our tests its isomer shifts missed 27 measured ones by 0.12 mm/s on average, and its splittings were typically a quarter off, and too large for tin(II)."}, "notes": ["The parameters are for atoms at rest. Velocities are for the γ ray of 23.87 keV. The splitting has the sign of eQVzz, for the excited level's tabulated quadrupole moment Q of −132 mb (Stone, IAEA, INDC(NDS)-0833, 2021).", "The hyperfine field rests on the calculated magnetic order, leaves out its orbital and dipolar parts, and isn't given as a value. At Sb in Pd₂MnSb it was 15% too large (Phys. Rev. C 13, OSTI 7362589).", "The isomer shift is against CaSnO₃ or SnO₂, from the density at the nucleus by a straight line that is fitted to the measured shifts of 27 sites. How well it ranks similar crystals hasn't been tested.", "Spin–orbit coupling is left out, which can move the gradients at and beside Tl, Np and Sn. In our tests it moved some heavy elements' by next to nothing, and Bi's in Bi₂Se₃ by over half.", "The gradients are those of the magnetic state, whose order, uneven filling of the orbitals or slight distortion can give a site a gradient or an asymmetry that the structure's symmetry forbids.", "The remaining notes are on the crystal's structure and ground state.", "A partly filled 5f shell has several states in r²SCAN, and a calculation can end in one that is up to 0.1 eV per atom above the lowest, with another gap and another ranking of the magnetic orders.", "The ground state's moments on neptunium are the spins alone, without the orbital moments that spin–orbit coupling brings. The real moments on neptunium, and their order, may be quite different, or they may vanish.", "r²SCAN puts the filled 5f levels of neptunium too high and the empty ones too low, so the real gap may be much wider than r²SCAN's.", "The ground state's two gaps alone don't show whether spin–orbit coupling has inverted the bands.", "With spin–orbit coupling a gap in r²SCAN+rVV10 is usually too narrow, unless the bands are inverted, so it needn't be nearer the real one than the gap without.", "r²SCAN+rVV10 can choose the wrong magnetic order, or give one to a crystal that really has none."], "caution": "The crystal's structure or ground state is in some doubt; see the notes after the results.", "values": {"sites": {"Sn": {"isomer_shift_mm_per_s": 2.87, "quadrupole_splitting_mm_per_s": 0.85, "Vzz_1e21_V_per_m2": -9.61, "asymmetry": 0.65, "Vzz_axis": "at 56° to its shortest bond (to Se)", "contact_hyperfine_field_T": null}}}, "structure": {"cell": {"a": 9.236, "b": 4.173, "c": 9.567, "beta": 99.19}, "sites": [["Tl", "2e", 0.1646, 0.25, 0.1729], ["Np", "2e", 0.6359, 0.25, 0.1663], ["Sn", "2e", 0.1395, 0.25, 0.532], ["Se", "2e", 0.1346, 0.25, 0.8164], ["Se", "2e", 0.5868, 0.25, 0.8563], ["Se", "2e", 0.6702, 0.25, 0.4744]], "relaxed_in": "r²SCAN+rVV10", "starting_structure": "a calculated one from the Alexandria database"}, "ground_state": {"method": "r²SCAN+rVV10", "program": "dft", "energy_above_hull_meV_per_atom": 55, "magnetic_order": "ferromagnetic", "kind_of_order_is_decided_in_this_method": false}, "notes_on_the_results": {"notes": ["At Sn the calculation gives a contact hyperfine field of +1.9 T, counted as positive along the crystal's net spin moment.", "By Löwdin's projections, Sn's valence shell holds 1.63 s and 2.02 p electrons, of which the p orbital along the axis of Vzz holds 0.76 electrons, and the two across it 0.63 each on average. These counts move charge from anions to cations, so they compare only between sites with like neighbours, and to about 0.03 electron. In our tests an imbalance of under 0.2 electron followed the gradient poorly. In a few test crystals an s electron was worth about +3.6 mm/s of shift, and a p electron −0.4.", "The remaining notes are on the crystal's structure and ground state.", "The magnetic order is undecided, since an order that lay near or below parallel spins in rougher runs has no final run on this structure."]}, "run_times": {"this_property": ["r²SCAN+rVV10 single point with electric field gradients (24 atoms, 54 k-points, spin-polarised): 9.1 min on 16 vCPUs (Intel Xeon).", "r²SCAN+rVV10 single point (24 atoms, 54 k-points, spin-polarised): 13 min on 16 vCPUs (Intel Xeon).", "Together these used 5.8 vCPU-hours."]}}